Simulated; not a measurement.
{"formula": "Ti5Rh4Pd", "space_group": "Pmmm", "property": "electric field gradients and quadrupole couplings", "method": {"name": "r²SCAN", "program": "our DFT code", "known_error": "In our tests on 74 crystals, none a known magnet or with a U, 83 quadrupole couplings lay typically 10% from the measured ones, but small ones can be far off, and in four salts with nearly degenerate d orbitals Fe's Mössbauer splittings were mostly 1.6 to 3 times too large."}, "notes": ["The gradients are for atoms at rest. Vzz is the tensor's principal value of largest size. A coupling is the size of eQVzz/h, for the isotope's tabulated quadrupole moment Q (Stone, IAEA, INDC(NDS)-0833, 2021). A site's number counts its element's sites in the structure's order.", "The gradients are those of the magnetic state, whose order, uneven filling of the orbitals or slight distortion can give a site a gradient or an asymmetry that the structure's symmetry forbids. Where it makes a site's atoms differ, the largest is given. An NQR line leaves out the hyperfine field of that order, which would split it.", "The remaining notes are on the crystal's structure and ground state.", "r²SCAN can give a metal moments that are too large, or that the real one lacks, and can choose the wrong order."], "caution": "Some of these results are doubtful; see the notes after them.", "structure": {"cell": {"a": 2.929, "b": 5.903, "c": 17.254}, "sites": [["Ti", "2m", 0, 0.2332, 0], ["Ti", "4u", 0, 0.2396, 0.3925], ["Ti", "4u", 0, 0.2628, 0.1963], ["Rh", "2s", 0.5, 0, 0.1087], ["Rh", "2s", 0.5, 0, 0.2864], ["Rh", "2t", 0.5, 0.5, 0.0898], ["Rh", "2t", 0.5, 0.5, 0.299], ["Pd", "1d", 0.5, 0, 0.5], ["Pd", "1h", 0.5, 0.5, 0.5]], "relaxed_in": "r²SCAN", "starting_structure": "a calculated one from the Alexandria database"}, "values": {"sites": {"Ti1": {"Vzz_1e21_V_per_m2": -1.15, "asymmetry": 0.39, "Vzz_axis": "along c", "isotope": "49Ti", "quadrupole_coupling_size_MHz": 6.88, "highest_NQR_line_MHz": 1.45}, "Ti2": {"Vzz_1e21_V_per_m2": -0.57, "asymmetry": 0.81, "Vzz_axis": "at 42° to its shortest bond (to Rh)", "isotope": "49Ti", "quadrupole_coupling_size_MHz": 3.39, "highest_NQR_line_MHz": 0.676}, "Ti3": {"Vzz_1e21_V_per_m2": -0.58, "asymmetry": 0.25, "Vzz_axis": "along c", "isotope": "49Ti", "quadrupole_coupling_size_MHz": 3.45, "highest_NQR_line_MHz": 0.734}, "Rh1": {"Vzz_1e21_V_per_m2": -3.0, "asymmetry": 0.16}, "Rh2": {"Vzz_1e21_V_per_m2": 0.84, "asymmetry": 0.36}, "Rh3": {"Vzz_1e21_V_per_m2": null}, "Rh4": {"Vzz_1e21_V_per_m2": 3.45, "asymmetry": 0.42}, "Pd1": {"Vzz_1e21_V_per_m2": 2.03, "asymmetry": 0.39, "isotope": "105Pd", "quadrupole_coupling_size_MHz": 32.3, "highest_NQR_line_MHz": 9.43}, "Pd2": {"Vzz_1e21_V_per_m2": 0.86, "asymmetry": 0.78, "isotope": "105Pd", "quadrupole_coupling_size_MHz": 13.7, "highest_NQR_line_MHz": 3.77}}}, "ground_state": {"method": "r²SCAN", "program": "our DFT code", "energy_above_hull_meV_per_atom": 22, "magnetic_order": "antiferromagnetic"}, "notes_on_the_results": {"notes": ["In 10²¹ V/m², Vzz comes out as −0.38 (asymmetry 0.52) at Rh3. That isn't given as a value, since it changes much with the k-points.", "At Ti1, a coarser mesh of k-points changes the gradient by 8%.", "At Ti2, a coarser mesh of k-points changes the gradient by 11%.", "At Ti3, a coarser mesh of k-points changes the gradient by 12%.", "The gradient at Pd1 and Pd2 is what is left of large parts that cancel. In our repeats of gradients over 0.3 × 10²¹ V/m² that passed our other checks, our DFT code's and VASP's sizes differed by over a quarter at 3 of 36 sites of Pd and 12 of 55 of Pt.", "At Rh1, Rh2, Rh4, Pd1 and Pd2, a coarser mesh of k-points may change the gradient by up to a quarter, or by 0.04 × 10²¹ V/m² where it is small.", "Where the asymmetry is near 1, Vzz's sign and axis say little.", "The remaining notes are on the crystal's structure and ground state.", "The crystal's relaxation began in space group P4/mmm with 10 atoms in the primitive cell, and didn't keep that symmetry.", "Against the structure on which the magnetic orders were first compared, the lowest one's relaxation shifts atoms by up to 0.25 Å."]}, "run_times": {"this_property": ["Our DFT code, r²SCAN single point with electric field gradients, 2 runs (40 atoms, spin-polarised): 1.9 min (84 k-points) and 3.2 min (216 k-points) on 16 vCPUs (AMD EPYC)."]}}